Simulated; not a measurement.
{"material": "amorphous SiO₂/largely crystalline HfO₂ with an oxide layer of 75% Rb and 25% Nb", "family": "dipole layers between amorphous silica and largely crystalline hafnia", "design": {"dopant": "Nb", "codopant": "Rb", "share": 75}, "added_cations_1e14_per_cm2": {"Nb": 1.81, "Rb": 5.44}, "method": "Learned potentials made this structure. NEP89 quenched the two films, and PET-MAD relaxed them, and then, with every mass set to 25 u, melted the middle of the stack at 5000 K, held it at 3200 K for 4.5 ps, cooled it to 1400 K in 9 ps and then to 100 K, and relaxed it. r²SCAN at 500 eV (PAW, Γ point, dipole correction) then relaxed it for up to 12 steps, towards 0.12 eV/Å. Atoms tagged 0 stayed where the potentials put them, and those tagged 2 moved as one body. The undoped stacks' and crystalline oxides' values were calculated beforehand in the DFT code, with the same PAW files. A threshold shift is the vacuum step of a blank, which is the same stack with a layer of HfO₂, less this stack's.", "check_against_measurements": "This method missed its check: for six elements, differences between mean shifts were 0.32 V off, where 0.25 was allowed and predicting no change gives 0.44. That supports a large change's direction, and not its size. The other quantities are unchecked. No measured shift was compared for Nb. No measured shift was compared for Rb.", "limits": "There is no silicon channel, gate metal or fixed charge, and the layer was put at the interface by hand. The potentials have no explicit long-range electrostatics. PET-MAD's energies favour large dipoles more than r²SCAN's do, so it probably exaggerates differences between layers. The slab's free faces can set its gap. The melt's height is fixed by an assumed volume for each oxide, which the added thickness mostly repeats.", "note": "This is one small glass. Its step scatters from glass to glass by 0.6 to 1.2 V, depending on the layer, so only the mean of many is a prediction. A state's shares are as the DFT code divides it among the atoms, and another division would give other shares.", "zero_of_the_shifts": "The blank only adds HfO₂ to HfO₂, which should shift nothing, yet its vacuum step lies 0.26 ± 0.05 V from that of the stack with no layer, for an unknown cause. So the zero of these shifts is unsure by about that much, and those from the blank were mostly more negative than the measured ones.", "threshold_shift_of_all_cells_V": {"mean": -1.664, "standard_error": 0.115, "cells": 126, "mean_from_the_stack_with_no_layer": -1.396}, "r2SCAN": {"vacuum_step_hafnia_less_silica_eV": -1.422, "slab_gap_eV": 3.026, "highest_filled_state_shares": {"O": 0.94, "Si": 0.06, "Hf": 0.0, "Rb": 0.0, "Nb": 0.0}, "lowest_empty_state_shares": {"O": 0.33, "Si": 0.01, "Hf": 0.1, "Rb": 0.01, "Nb": 0.56}, "threshold_shift_V": -0.04, "largest_force_left_eV_per_angstrom": 0.067, "dopants": {"Nb": {"effective_coordination_number": 4.43, "oxygen_bond_angstrom": 1.897, "share_of_its_oxygens_on_Si": 0.1, "share_of_its_oxygens_on_Hf": 0.8}, "Rb": {"effective_coordination_number": 5.03, "oxygen_bond_angstrom": 2.854, "share_of_its_oxygens_on_Si": 0.54, "share_of_its_oxygens_on_Hf": 0.54}}, "Si_O_Si_bridges": 45, "oxygens_on_one_Si": 6, "O_O_bonds": 0}, "structure_from_the_learned_potentials": {"cell_angstrom": [10.5, 10.5, 30.0], "elements": "O Si O O O O O O O O O O O Si Si Si O O Si Si O O O O Si Si O Si Si O Si O Si O O O O Si O Si Si O O O Si O O O O O Si O O O O O O O Si O Si O Si O O Si Si Si Si O O O Hf O O Hf Hf O O O O O O O O O O O O Hf O O O Hf O Hf O O O O O O Hf O Hf O O Hf Hf Hf O O Hf O O O Hf Hf O O O O Hf O Hf Hf O Hf O Hf O Hf O O Hf Hf O O O Hf O O O Hf O O O Rb O O Rb Nb Nb Rb Rb Rb O O O Rb", "tags": "0110011100010000110011011111000110010011100000101001011000011110001100111112112222211121222111121121222111221121222211221121212211222112221112121111111111111111", "positions_angstrom": [[9.02, 7.674, 6.304], [8.958, 8.831, 12.408], [3.554, 7.867, 10.735], [6.569, 7.898, 8.914], [5.704, 0.952, 7.956], [7.837, 10.013, 12.674], [5.864, 4.249, 12.278], [2.471, 1.434, 10.258], [7.184, 9.766, 6.366], [5.627, 4.313, 5.738], [6.888, 3.154, 7.623], [2.223, 3.761, 13.773], [9.786, 10.264, 6.264], [10.114, 6.482, 6.642], [3.222, 9.884, 6.584], [6.782, 3.162, 5.995], [8.738, 7.73, 13.595], [0.685, 7.916, 14.534], [4.653, 4.762, 7.004], [9.652, 3.538, 6.279], [5.665, 6.109, 10.583], [1.098, 6.741, 10.818], [3.261, 10.345, 8.136], [5.706, 2.78, 10.018], [5.021, 5.67, 11.963], [2.073, 7.802, 9.996], [1.623, 9.343, 9.879], [9.661, 7.488, 14.944], [9.175, 4.836, 8.901], [6.327, 1.685, 5.504], [5.993, 0.391, 6.432], [6.913, 10.159, 10.272], [4.061, 8.34, 12.186], [0.166, 2.249, 6.137], [3.303, 5.57, 6.579], [0.141, 5.407, 12.85], [5.41, 5.811, 7.97], [2.508, 6.942, 6.996], [5.144, 9.577, 12.204], [5.404, 2.776, 11.606], [7.708, 8.879, 9.609], [2.224, 7.022, 8.589], [3.272, 8.268, 6.504], [9.987, 6.098, 8.234], [8.67, 9.215, 6.795], [1.891, 0.118, 5.963], [8.572, 8.279, 10.897], [4.352, 3.371, 7.84], [6.267, 1.512, 12.171], [10.084, 5.055, 5.832], [0.534, 0.724, 6.667], [9.805, 4.648, 10.387], [1.067, 7.062, 6.285], [2.726, 8.674, 13.054], [3.5, 5.211, 11.95], [8.748, 9.251, 8.416], [8.274, 3.358, 5.423], [9.363, 3.619, 7.862], [5.638, 2.512, 8.429], [3.878, 2.637, 12.078], [6.494, 10.42, 11.833], [4.952, 7.066, 12.843], [0.543, 5.28, 11.296], [4.597, 10.316, 5.864], [0.81, 0.624, 8.296], [6.348, 6.304, 9.17], [2.752, 3.794, 12.263], [1.261, 9.222, 13.671], [2.168, 0.381, 9.186], [7.698, 5.417, 9.165], [10.496, 9.395, 12.541], [1.528, 3.955, 11.21], [2.247, 7.974, 19.964], [0.463, 8.647, 20.971], [5.874, 9.462, 18.805], [2.018, 0.804, 24.144], [1.966, 0.582, 20.456], [2.966, 3.969, 18.134], [3.768, 7.203, 24.576], [3.767, 10.01, 24.517], [7.266, 10.012, 24.524], [7.269, 1.953, 24.575], [3.768, 4.76, 24.522], [7.472, 0.967, 20.405], [7.484, 3.592, 20.946], [4.892, 5.468, 16.43], [9.008, 4.807, 22.568], [1.936, 9.719, 19.065], [9.017, 7.528, 22.761], [9.017, 0.806, 24.147], [5.516, 10.055, 22.563], [8.348, 5.005, 18.626], [6.711, 7.129, 17.859], [5.759, 0.016, 20.529], [10.236, 0.663, 20.511], [2.018, 6.055, 24.149], [7.085, 8.82, 20.953], [3.709, 3.672, 20.913], [9.007, 10.056, 22.563], [8.622, 9.871, 18.466], [7.266, 4.763, 24.53], [5.517, 4.807, 22.568], [5.519, 0.805, 24.148], [3.965, 0.803, 20.535], [5.495, 7.587, 19.593], [4.002, 8.397, 20.894], [3.768, 1.951, 24.574], [0.269, 3.391, 23.049], [9.055, 2.232, 20.234], [1.888, 4.016, 19.809], [2.015, 4.802, 22.566], [4.882, 5.688, 19.125], [3.77, 8.641, 23.046], [2.019, 2.276, 22.757], [5.518, 7.528, 22.763], [2.015, 10.051, 22.561], [3.278, 5.798, 17.595], [8.643, 5.67, 20.479], [0.266, 10.01, 24.514], [0.269, 7.203, 24.574], [5.98, 3.462, 18.65], [2.009, 6.082, 19.538], [0.268, 8.64, 23.045], [9.095, 7.42, 19.819], [7.268, 3.396, 23.052], [9.068, 9.378, 20.396], [7.269, 7.204, 24.577], [3.769, 3.392, 23.048], [1.638, 2.093, 19.355], [6.467, 5.017, 17.52], [0.27, 1.952, 24.574], [9.017, 6.057, 24.152], [5.52, 2.278, 22.763], [9.128, 8.33, 16.216], [0.952, 5.053, 14.733], [5.519, 6.056, 24.153], [9.018, 2.28, 22.76], [0.267, 4.761, 24.52], [3.679, 7.713, 18.395], [5.553, 4.294, 20.403], [6.738, 6.133, 20.608], [2.018, 7.525, 22.759], [1.518, 10.474, 14.57], [7.268, 8.645, 23.049], [6.673, 9.56, 16.111], [7.712, 4.04, 16.327], [2.152, 5.958, 15.953], [4.225, 8.343, 15.599], [9.683, 5.95, 15.395], [0.106, 3.522, 15.733], [0.339, 0.197, 17.041], [7.612, 8.738, 17.347], [9.519, 3.938, 17.29], [2.843, 2.209, 15.946], [8.169, 4.34, 13.679], [6.647, 1.5, 17.125], [10.462, 3.653, 20.868], [9.174, 2.331, 18.21], [0.359, 4.532, 18.331], [10.368, 1.555, 10.979]]}, "structure_after_r2SCAN": {"cell_angstrom": [10.5, 10.5, 30.0], "elements": "O Si O O O O O O O O O O O Si Si Si O O Si Si O O O O Si Si O Si Si O Si O Si O O O O Si O Si Si O O O Si O O O O O Si O O O O O O O Si O Si O Si O O Si Si Si Si O O O Hf O O Hf Hf O O O O O O O O O O O O Hf O O O Hf O Hf O O O O O O Hf O Hf O O Hf Hf Hf O O Hf O O O Hf Hf O O O O Hf O Hf Hf O Hf O Hf O Hf O O Hf Hf O O O Hf O O O Hf O O O Rb O O Rb Nb Nb Rb Rb Rb O O O Rb", "tags": "0110011100010000110011011111000110010011100000101001011000011110001100111112112222211121222111121121222111221121222211221121212211222112221112121111111111111111", "positions_angstrom": [[9.02, 7.674, 6.304], [8.934, 8.683, 12.342], [3.579, 7.856, 10.721], [6.569, 7.898, 8.914], [5.704, 0.952, 7.956], [7.826, 9.868, 12.688], [5.943, 4.234, 12.262], [2.509, 1.429, 10.254], [7.184, 9.766, 6.366], [5.627, 4.313, 5.738], [6.888, 3.154, 7.623], [2.082, 3.398, 13.528], [9.786, 10.264, 6.264], [10.114, 6.482, 6.642], [3.222, 9.884, 6.584], [6.782, 3.162, 5.995], [8.784, 7.498, 13.442], [0.653, 7.928, 14.571], [4.653, 4.762, 7.004], [9.652, 3.538, 6.279], [5.598, 6.037, 10.549], [1.102, 6.791, 10.806], [3.261, 10.345, 8.136], [5.814, 2.761, 10.008], [5.065, 5.652, 11.997], [2.097, 7.822, 9.986], [1.652, 9.36, 9.896], [9.662, 7.289, 14.829], [9.175, 4.836, 8.901], [6.327, 1.685, 5.504], [5.993, 0.391, 6.432], [6.93, 10.145, 10.28], [4.086, 8.32, 12.175], [0.166, 2.249, 6.137], [3.303, 5.57, 6.579], [0.278, 5.293, 12.758], [5.41, 5.811, 7.97], [2.508, 6.942, 6.996], [5.118, 9.605, 12.195], [5.511, 2.763, 11.587], [7.703, 8.873, 9.59], [2.224, 7.022, 8.589], [3.272, 8.268, 6.504], [9.987, 6.098, 8.234], [8.67, 9.215, 6.795], [1.891, 0.118, 5.963], [8.527, 8.182, 10.839], [4.352, 3.371, 7.84], [6.345, 1.484, 12.194], [10.084, 5.055, 5.832], [0.534, 0.724, 6.667], [9.847, 4.652, 10.37], [1.067, 7.062, 6.285], [2.719, 8.573, 13.039], [3.56, 5.182, 12.233], [8.748, 9.251, 8.416], [8.274, 3.358, 5.423], [9.363, 3.619, 7.862], [5.638, 2.512, 8.429], [3.972, 2.624, 11.971], [6.513, 10.378, 11.839], [5.039, 7.091, 12.805], [0.639, 5.28, 11.193], [4.597, 10.316, 5.864], [0.81, 0.624, 8.296], [6.348, 6.304, 9.17], [2.808, 3.736, 12.143], [1.224, 9.123, 13.574], [2.168, 0.381, 9.186], [7.698, 5.417, 9.165], [10.472, 9.23, 12.447], [1.737, 4.073, 10.966], [2.266, 7.412, 19.746], [0.514, 8.178, 20.757], [5.84, 8.938, 18.622], [2.029, 0.253, 23.936], [1.912, -0.028, 20.23], [2.988, 3.428, 17.94], [3.778, 6.652, 24.368], [3.778, 9.459, 24.309], [7.277, 9.461, 24.316], [7.28, 1.402, 24.367], [3.778, 4.209, 24.314], [7.445, 0.45, 20.282], [7.507, 3.06, 20.74], [4.904, 4.864, 16.241], [9.018, 4.256, 22.36], [1.936, 9.144, 18.791], [9.027, 6.977, 22.553], [9.027, 0.255, 23.939], [5.527, 9.504, 22.355], [8.404, 4.505, 18.432], [6.71, 6.66, 17.677], [5.735, -0.496, 20.344], [10.206, 0.131, 20.264], [2.029, 5.504, 23.941], [7.065, 8.269, 20.73], [3.742, 3.116, 20.7], [9.017, 9.505, 22.354], [8.54, 9.379, 18.315], [7.276, 4.212, 24.322], [5.527, 4.256, 22.359], [5.529, 0.254, 23.94], [3.916, 0.209, 20.359], [5.539, 7.041, 19.458], [4.005, 7.83, 20.703], [3.778, 1.4, 24.366], [0.279, 2.84, 22.841], [9.015, 1.695, 19.993], [1.918, 3.434, 19.615], [2.026, 4.251, 22.358], [4.928, 5.155, 18.937], [3.78, 8.089, 22.838], [2.029, 1.725, 22.549], [5.528, 6.977, 22.555], [2.026, 9.5, 22.353], [3.327, 5.26, 17.421], [8.685, 5.115, 20.309], [0.276, 9.459, 24.306], [0.279, 6.652, 24.366], [6.072, 2.94, 18.404], [2.019, 5.516, 19.345], [0.279, 8.089, 22.836], [9.15, 6.871, 19.688], [7.278, 2.845, 22.843], [9.064, 8.838, 20.19], [7.28, 6.653, 24.369], [3.779, 2.841, 22.84], [1.656, 1.515, 19.147], [6.509, 4.563, 17.321], [0.28, 1.4, 24.365], [9.027, 5.506, 23.944], [5.531, 1.727, 22.554], [8.925, 8.043, 16.041], [0.948, 4.722, 14.616], [5.529, 5.505, 23.944], [9.028, 1.729, 22.552], [0.277, 4.21, 24.312], [3.709, 7.16, 18.229], [5.583, 3.729, 20.17], [6.777, 5.576, 20.422], [2.028, 6.974, 22.551], [1.441, 10.477, 14.324], [7.278, 8.094, 22.84], [6.415, 9.187, 15.947], [7.781, 3.719, 16.06], [2.193, 5.591, 15.805], [3.816, 8.21, 15.705], [9.776, 5.748, 15.226], [0.036, 3.165, 15.481], [0.279, -0.267, 16.876], [7.388, 8.387, 17.184], [9.516, 3.443, 17.115], [2.88, 1.852, 15.686], [8.306, 4.207, 13.438], [6.621, 1.249, 16.387], [10.45, 3.101, 20.643], [9.109, 1.809, 17.957], [0.412, 3.947, 18.117], [10.829, 1.488, 11.768]]}, "run_times": ["melt and quench of 2 cells with the learned potential PET-MAD, 64 runs (160 atoms): 2,134 to 6,205 s each on 4 vCPUs (AMD EPYC, Intel Xeon).", "r²SCAN relaxation, 126 runs (160 atoms): 122 to 906 s each on 16 vCPUs (AMD EPYC, Intel Xeon).", "HSE06 single point, 4 runs (160 atoms): 405 to 897 s each on 16 vCPUs (AMD EPYC, Intel Xeon)."]}